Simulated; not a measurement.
{"material": "amorphous SiO₂/largely crystalline HfO₂ with an oxide layer of 75% Th and 25% Mo", "family": "dipole layers between amorphous silica and largely crystalline hafnia", "design": {"dopant": "Mo", "codopant": "Th", "share": 75}, "added_cations_1e14_per_cm2": {"Mo": 1.81, "Th": 5.44}, "method": "Learned potentials made this structure. NEP89 quenched the two films, and PET-MAD relaxed them, and then, with every mass set to 25 u, melted the middle of the stack at 5000 K, held it at 3200 K for 4.5 ps, cooled it to 1400 K in 9 ps and then to 100 K, and relaxed it. r²SCAN at 500 eV (PAW, Γ point, dipole correction) then relaxed it for up to 12 steps, towards 0.12 eV/Å. Atoms tagged 0 stayed where the potentials put them, and those tagged 2 moved as one body. The undoped stacks' and crystalline oxides' values were calculated beforehand in the DFT code, with the same PAW files. A threshold shift is the vacuum step of a blank, which is the same stack with a layer of HfO₂, less this stack's.", "check_against_measurements": "This method missed its check: for six elements, differences between mean shifts were 0.32 V off, where 0.25 was allowed and predicting no change gives 0.44. That supports a large change's direction, and not its size. The other quantities are unchecked. No measured shift was compared for Mo. No measured shift was compared for Th.", "limits": "There is no silicon channel, gate metal or fixed charge, and the layer was put at the interface by hand. The potentials have no explicit long-range electrostatics. PET-MAD's energies favour large dipoles more than r²SCAN's do, so it probably exaggerates differences between layers. The slab's free faces can set its gap. The melt's height is fixed by an assumed volume for each oxide, which the added thickness mostly repeats.", "note": "This is one small glass. Its step scatters from glass to glass by 0.6 to 1.2 V, depending on the layer, so only the mean of many is a prediction. A state's shares are as the DFT code divides it among the atoms, and another division would give other shares.", "zero_of_the_shifts": "The blank only adds HfO₂ to HfO₂, which should shift nothing, yet its vacuum step lies 0.26 ± 0.05 V from that of the stack with no layer, for an unknown cause. So the zero of these shifts is unsure by about that much, and those from the blank were mostly more negative than the measured ones.", "threshold_shift_of_all_cells_V": {"mean": -0.302, "standard_error": 0.068, "cells": 125, "mean_from_the_stack_with_no_layer": -0.033}, "r2SCAN": {"vacuum_step_hafnia_less_silica_eV": -1.952, "slab_gap_eV": 2.888, "highest_filled_state_shares": {"O": 0.92, "Si": 0.03, "Hf": 0.0, "Th": 0.04, "Mo": 0.0}, "lowest_empty_state_shares": {"O": 0.38, "Si": 0.01, "Hf": 0.02, "Th": 0.05, "Mo": 0.55}, "threshold_shift_V": 1.405, "largest_force_left_eV_per_angstrom": 0.104, "dopants": {"Mo": {"effective_coordination_number": 4.31, "oxygen_bond_angstrom": 1.801, "share_of_its_oxygens_on_Si": 0.22, "share_of_its_oxygens_on_Hf": 0.22}, "Th": {"effective_coordination_number": 5.49, "oxygen_bond_angstrom": 2.333, "share_of_its_oxygens_on_Si": 0.48, "share_of_its_oxygens_on_Hf": 0.3}}, "Si_O_Si_bridges": 41, "oxygens_on_one_Si": 15, "O_O_bonds": 0}, "structure_from_the_learned_potentials": {"cell_angstrom": [10.5, 10.5, 30.0], "elements": "O O Si Si O O O O O Si O O O Si Si Si O O Si O Si O O Si O Si O Si O O O O O O O Si Si O Si O Si Si Si O O O Si Si O Si O O O O Si O O Si O O O O O O Si O O O O O Si O Hf O O O O Hf Hf Hf O O O O O Hf O Hf O Hf O O O O Hf Hf O O Hf O O O Hf Hf Hf O O O O Hf O O Hf O O Hf Hf O O O O O O O O Hf O Hf O O O O Hf O O O Hf Hf O Hf O O Hf O Th O O O O O O O Th Th O O O O O Mo O O O Th O Th Mo Th O O", "tags": "01011100010100111110101100111011011000000010000101000001101110110101001122121222111121212111222212121112122211222112112212211112111212212221121211111111111111111111111111", "positions_angstrom": [[4.548, 9.423, 6.23], [9.906, 3.414, 9.3], [1.286, 8.733, 8.839], [0.108, 2.01, 9.81], [6.225, 1.737, 18.823], [4.658, 6.052, 11.21], [8.358, 1.677, 8.4], [8.595, 7.397, 7.694], [8.01, 4.345, 7.505], [5.033, 7.023, 9.947], [7.079, 8.586, 5.74], [9.367, 1.329, 10.71], [4.397, 6.359, 8.617], [4.321, 5.8, 7.12], [2.914, 9.441, 13.643], [6.451, 2.908, 13.655], [8.804, 8.632, 10.035], [6.74, 4.593, 10.916], [7.49, 5.99, 10.748], [0.946, 1.65, 8.382], [9.34, 7.359, 9.165], [2.76, 8.645, 8.152], [3.688, 0.795, 10.444], [5.071, 4.466, 11.464], [8.089, 6.135, 5.514], [7.242, 4.876, 6.161], [7.526, 2.298, 12.605], [4.504, 1.924, 9.668], [6.952, 3.198, 15.172], [6.336, 0.711, 5.258], [6.366, 0.302, 16.432], [4.974, 8.55, 10.442], [6.229, 2.314, 7.298], [1.027, 5.678, 15.842], [2.149, 7.851, 16.502], [0.662, 1.818, 6.772], [0.393, 9.435, 6.164], [3.767, 2.085, 8.232], [6.037, 2.273, 5.7], [2.039, 2.406, 6.196], [8.977, 3.139, 7.969], [6.831, 1.205, 8.298], [2.228, 0.386, 10.952], [0.237, 0.528, 5.865], [6.647, 10.227, 7.677], [4.456, 2.57, 5.559], [3.451, 2.866, 6.815], [8.901, 1.44, 12.276], [1.895, 8.942, 5.723], [1.029, 8.816, 15.77], [9.952, 2.892, 6.686], [6.951, 3.549, 5.188], [3.434, 4.455, 7.097], [9.718, 8.455, 5.571], [8.378, 7.651, 6.106], [6.011, 1.203, 9.674], [1.336, 1.754, 10.851], [3.227, 8.516, 6.578], [8.583, 10.422, 12.787], [8.217, 4.431, 17.954], [4.747, 3.359, 10.283], [3.613, 6.975, 6.25], [10.066, 8.13, 15.711], [6.649, 6.911, 9.664], [6.135, 9.835, 6.18], [8.959, 6.019, 10.044], [0.512, 7.299, 9.016], [5.751, 4.359, 13.126], [0.296, 9.447, 7.778], [5.799, 5.492, 6.554], [2.507, 6.24, 16.073], [1.504, 9.652, 10.166], [1.374, 0.053, 23.282], [5.209, 8.807, 22.803], [1.252, 3.465, 21.133], [0.006, 0.056, 24.755], [4.016, 7.855, 19.328], [9.211, 1.802, 24.382], [1.374, 7.053, 23.281], [9.211, 8.801, 24.385], [6.159, 9.047, 18.897], [8.938, 1.627, 18.481], [1.015, 1.756, 18.91], [4.296, 2.281, 16.388], [5.254, 7.056, 24.761], [10.461, 0.038, 18.219], [8.066, 0.052, 24.81], [5.074, 9.044, 20.596], [2.486, 1.803, 22.998], [0.45, 5.322, 20.726], [5.333, 8.21, 16.116], [1.405, 2.568, 14.822], [0.007, 7.055, 24.755], [8.066, 3.553, 24.809], [3.958, 8.801, 24.386], [6.623, 7.053, 23.287], [3.93, 0.325, 20.553], [10.459, 5.308, 22.798], [2.16, 1.674, 20.561], [7.734, 1.803, 22.998], [2.854, 5.573, 20.208], [10.074, 2.228, 13.053], [7.455, 0.059, 18.686], [1.374, 3.553, 23.281], [7.733, 5.886, 19.823], [8.065, 7.052, 24.812], [5.254, 0.054, 24.759], [7.735, 5.304, 22.998], [3.844, 3.023, 20.421], [5.462, 1.818, 20.672], [7.737, 8.802, 22.999], [5.255, 3.554, 24.761], [3.958, 5.302, 24.387], [10.258, 3.483, 16.688], [1.273, 7.21, 21.107], [3.959, 1.801, 24.388], [9.873, 3.307, 18.6], [8.711, 9.875, 17.275], [10.46, 8.807, 22.798], [5.208, 5.307, 22.804], [6.512, 9.043, 13.54], [0.006, 3.554, 24.753], [2.814, 3.554, 24.809], [9.209, 4.366, 20.256], [6.51, 0.038, 21.051], [2.212, 7.025, 18.924], [0.594, 5.598, 18.736], [6.623, 0.052, 23.287], [5.693, 5.231, 19.054], [3.33, 6.025, 17.489], [6.256, 6.914, 21.038], [2.814, 0.052, 24.81], [5.541, 7.16, 17.742], [10.459, 1.808, 22.796], [2.487, 8.803, 22.995], [1.197, 0.014, 21.168], [9.21, 5.302, 24.383], [6.622, 3.553, 23.287], [5.208, 1.808, 22.803], [4.653, 4.975, 20.736], [9.079, 9.944, 19.818], [2.813, 7.052, 24.808], [10.324, 8.706, 20.745], [2.486, 5.303, 22.996], [9.31, 5.945, 16.205], [7.341, 6.965, 12.084], [6.307, 3.63, 21.165], [9.351, 4.379, 14.486], [1.475, 8.992, 14.241], [9.164, 1.365, 15.33], [3.837, 10.382, 17.648], [7.799, 7.207, 15.074], [8.12, 9.498, 15.021], [3.383, 3.408, 14.103], [0.864, 8.768, 18.965], [0.938, 10.224, 16.547], [7.578, 6.939, 18.171], [5.11, 2.004, 13.766], [3.47, 5.697, 14.884], [4.569, 0.49, 16.264], [5.886, 5.617, 16.367], [3.61, 10.411, 14.829], [3.518, 4.082, 12.19], [6.231, 3.628, 17.206], [2.489, 10.475, 12.485], [5.611, 6.971, 14.175], [10.119, 2.781, 14.885], [7.039, 9.098, 11.272], [9.242, 6.986, 20.607], [3.879, 8.218, 13.396]]}, "structure_after_r2SCAN": {"cell_angstrom": [10.5, 10.5, 30.0], "elements": "O O Si Si O O O O O Si O O O Si Si Si O O Si O Si O O Si O Si O Si O O O O O O O Si Si O Si O Si Si Si O O O Si Si O Si O O O O Si O O Si O O O O O O Si O O O O O Si O Hf O O O O Hf Hf Hf O O O O O Hf O Hf O Hf O O O O Hf Hf O O Hf O O O Hf Hf Hf O O O O Hf O O Hf O O Hf Hf O O O O O O O O Hf O Hf O O O O Hf O O O Hf Hf O Hf O O Hf O Th O O O O O O O Th Th O O O O O Mo O O O Th O Th Mo Th O O", "tags": "01011100010100111110101100111011011000000010000101000001101110110101001122121222111121212111222212121112122211222112112212211112111212212221121211111111111111111111111111", "positions_angstrom": [[4.548, 9.423, 6.23], [9.908, 3.399, 9.308], [1.286, 8.733, 8.839], [0.134, 2.001, 9.794], [6.186, 1.475, 18.709], [4.713, 6.0, 11.21], [8.358, 1.677, 8.4], [8.595, 7.397, 7.694], [8.01, 4.345, 7.505], [5.039, 6.99, 9.946], [7.079, 8.586, 5.74], [9.418, 1.233, 10.632], [4.397, 6.359, 8.617], [4.321, 5.8, 7.12], [2.976, 9.291, 13.528], [6.457, 2.714, 13.522], [8.809, 8.61, 10.028], [6.768, 4.541, 10.856], [7.516, 5.94, 10.71], [0.946, 1.65, 8.382], [9.348, 7.348, 9.156], [2.76, 8.645, 8.152], [3.691, 0.776, 10.446], [5.108, 4.403, 11.434], [8.089, 6.135, 5.514], [7.242, 4.876, 6.161], [7.513, 2.115, 12.444], [4.504, 1.897, 9.654], [6.974, 2.898, 15.045], [6.336, 0.711, 5.258], [6.403, 0.038, 16.38], [4.955, 8.515, 10.426], [6.229, 2.314, 7.298], [1.105, 5.437, 15.731], [2.208, 7.63, 16.433], [0.662, 1.818, 6.772], [0.393, 9.435, 6.164], [3.767, 2.085, 8.232], [6.037, 2.273, 5.7], [2.039, 2.406, 6.196], [8.977, 3.139, 7.969], [6.831, 1.205, 8.298], [2.226, 0.37, 10.943], [0.237, 0.528, 5.865], [6.647, 10.227, 7.677], [4.456, 2.57, 5.559], [3.451, 2.866, 6.815], [8.931, 1.318, 12.179], [1.895, 8.942, 5.723], [1.112, 8.589, 15.663], [9.952, 2.892, 6.686], [6.951, 3.549, 5.188], [3.434, 4.455, 7.097], [9.718, 8.455, 5.571], [8.378, 7.651, 6.106], [6.01, 1.178, 9.672], [1.355, 1.754, 10.854], [3.227, 8.516, 6.578], [8.671, 10.299, 12.7], [8.199, 4.186, 17.881], [4.76, 3.336, 10.239], [3.613, 6.975, 6.25], [10.164, 7.883, 15.612], [6.656, 6.897, 9.664], [6.135, 9.835, 6.18], [8.976, 5.989, 10.003], [0.512, 7.299, 9.016], [5.813, 4.207, 13.067], [0.296, 9.447, 7.778], [5.799, 5.492, 6.554], [2.562, 6.036, 15.961], [1.486, 9.651, 10.161], [1.24, -0.243, 23.148], [5.075, 8.511, 22.669], [1.167, 3.175, 21.002], [-0.128, -0.24, 24.621], [3.942, 7.581, 19.236], [9.077, 1.506, 24.248], [1.24, 6.757, 23.147], [9.077, 8.505, 24.251], [6.096, 8.77, 18.791], [8.866, 1.338, 18.282], [0.942, 1.463, 18.8], [4.344, 2.069, 16.265], [5.12, 6.76, 24.627], [10.415, -0.254, 18.088], [7.932, -0.244, 24.677], [4.984, 8.779, 20.46], [2.352, 1.507, 22.865], [0.39, 5.054, 20.589], [5.243, 7.961, 16.047], [1.442, 2.407, 14.743], [-0.127, 6.76, 24.622], [7.932, 3.257, 24.675], [3.825, 8.505, 24.252], [6.489, 6.757, 23.153], [3.834, 0.049, 20.42], [10.325, 5.012, 22.664], [2.086, 1.388, 20.443], [7.6, 1.507, 22.865], [2.759, 5.286, 20.075], [10.05, 2.138, 12.992], [7.394, -0.224, 18.523], [1.24, 3.257, 23.148], [7.68, 5.568, 19.701], [7.932, 6.756, 24.678], [5.121, -0.241, 24.626], [7.601, 5.008, 22.864], [3.758, 2.744, 20.274], [5.372, 1.535, 20.528], [7.603, 8.506, 22.865], [5.121, 3.259, 24.627], [3.824, 5.006, 24.253], [10.283, 3.273, 16.643], [1.192, 6.939, 20.996], [3.825, 1.506, 24.254], [9.828, 2.982, 18.515], [8.711, 9.551, 17.165], [10.326, 8.511, 22.665], [5.074, 5.012, 22.67], [6.587, 8.919, 13.515], [-0.128, 3.258, 24.62], [2.68, 3.258, 24.675], [9.167, 4.066, 20.157], [6.402, -0.233, 20.954], [2.151, 6.766, 18.789], [0.507, 5.419, 18.61], [6.49, -0.244, 23.154], [5.636, 4.933, 18.923], [3.337, 5.757, 17.391], [6.156, 6.587, 20.929], [2.68, -0.244, 24.676], [5.496, 6.887, 17.637], [10.325, 1.512, 22.663], [2.354, 8.507, 22.861], [1.098, -0.272, 21.043], [9.076, 5.007, 24.25], [6.488, 3.257, 23.153], [5.074, 1.512, 22.669], [4.57, 4.703, 20.587], [9.0, 9.684, 19.699], [2.679, 6.756, 24.675], [10.222, 8.418, 20.605], [2.352, 5.007, 22.863], [9.354, 5.738, 16.14], [7.383, 6.883, 12.059], [6.211, 3.341, 21.044], [9.367, 4.204, 14.478], [1.571, 8.752, 14.138], [9.272, 1.135, 15.277], [3.838, 10.186, 17.558], [7.842, 7.048, 15.042], [8.261, 9.317, 14.897], [3.423, 3.274, 14.04], [0.784, 8.478, 18.839], [0.969, 9.984, 16.451], [7.518, 6.677, 18.111], [5.104, 1.824, 13.575], [3.552, 5.579, 14.769], [4.606, 0.26, 16.18], [5.92, 5.366, 16.249], [3.637, 10.229, 14.749], [3.56, 4.037, 12.166], [6.241, 3.375, 17.082], [2.485, 10.402, 12.462], [5.675, 6.822, 14.092], [10.163, 2.595, 14.83], [7.022, 9.052, 11.24], [9.168, 6.692, 20.498], [3.982, 8.118, 13.228]]}, "run_times": ["melt and quench of 2 cells with the learned potential PET-MAD, 64 runs (170 atoms): 2,316 to 6,025 s each on 4 vCPUs (AMD EPYC, Intel Xeon).", "r²SCAN relaxation, 127 runs (170 atoms): 137 to 1,621 s each on 16 vCPUs (AMD EPYC, Intel Xeon).", "HSE06 single point, 4 runs (170 atoms): 528 to 2,302 s each on 16 vCPUs (AMD EPYC, Intel Xeon)."]}